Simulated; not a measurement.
{"formula": "KCdP", "space_group": "P4/nmm", "property": "spin–orbit splittings at the band edges", "method": {"name": "r²SCAN with spin–orbit coupling", "program": "dft", "known_error": "In our tests on 11 semiconductors with no atom heavier than tellurium, r²SCAN's split-off energies were typically 5% under the measured ones (in Carrier and Wei, arXiv:cond-mat/0403409), while its gaps are usually too narrow, and its spin splittings have had only one test against measurement (Sakano et al., arXiv:1205.3005)."}, "notes": ["The bands, and so the gap, were made self-consistent with spin–orbit coupling, with no atom moved.", "The crystal has an inversion, which with time reversal keeps every level twofold, so no band's spins are split."], "caution": "The crystal's structure or ground state is in some doubt; see the notes after the results.", "structure": {"origin_choice": 2, "cell": {"a": 4.443, "c": 7.684}, "sites": [["K", "2c", 0.25, 0.25, 0.3539], ["Cd", "2a", 0.75, 0.25, 0], ["P", "2c", 0.25, 0.25, 0.7962]], "relaxed_in": "r²SCAN+rVV10", "starting_structure": "a calculated one, made by putting other elements into a structure from the Materials Project or the Crystallography Open Database and relaxing it with the learned potential PET-OMat"}, "values": {"r²SCAN_gap_without_the_coupling_eV": 1.08, "r²SCAN_gap_with_the_coupling_eV": 1.07, "valence_top_at": "Z", "conduction_bottom_at": "Γ", "valence_spin_splitting_meV": 0, "valence_spin_splitting_coefficient_α_eV_Å": 0, "conduction_spin_splitting_meV": 0, "conduction_spin_splitting_coefficient_α_eV_Å": 0}, "ground_state": {"method": "r²SCAN+rVV10", "program": "dft", "energy_above_hull_meV_per_atom": 0, "magnetic_order": "none"}, "notes_on_the_results": {"notes": ["Without the coupling, neither edge is a threefold level that lies clear of the other bands, so no split-off energy is given.", "The remaining notes are on the crystal's structure and ground state.", "An estimate puts this formula's other structure higher. It rests on a stored DFT result in the DFT code's r²SCAN, shifted by a fit to the scale of the DFT code's r²SCAN+rVV10. Only the shift depends on a structure that a learned potential relaxed.", "At its size, the gap in r²SCAN+rVV10 is typically 20 to 40% too narrow, by our tests, and can be under half the real one."]}, "run_times": {"this_property": ["r²SCAN single point, 2 runs (6 atoms): 6 s (75 k-points) and 13 s (294 k-points) on 4 vCPUs (AMD EPYC).", "r²SCAN single point with band energies, 3 runs (6 atoms, 75 k-points): from 5 s (bands at 5 k-points) to 13 s (bands at 64 k-points) on 4 vCPUs (AMD EPYC), summing to 25 s.", "r²SCAN+SOC single point with band energies (6 atoms, 75 k-points, with a search for the band edges over many further k-points): 6 s on 16 vCPUs (AMD EPYC).", "Together these used 4.5 vCPU-minutes."]}}